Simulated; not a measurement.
{"formula": "C14H19N3O3", "space_group": "P2_1", "property": "relaxed structure and formation energy", "method": {"name": "r²SCAN+rVV10", "program": "dft", "known_error": "On molecular and organic crystals with hydrogen in our tests, none with a Hubbard U, it put 14 formation energies 0.1 eV per atom below their measured enthalpies, and made volumes 5% too small, on average. Its competing phases and elements may have used any of our builds. Put on one zero, their energies agreed within 0.13 meV per atom in nine of ten, but about one magnetic run in fifty ended in another state."}, "notes": ["The hull is built from a list of measured and predicted phases of these elements, in the same method. Most of those were relaxed by a learned potential and then loosely by DFT, which in a few left the potential's cell as it was.", "The formation energy leaves out zero-point energy, which matters with so much hydrogen, and in our tests those of compounds rich in N–H bonds lay 0.06 to 0.19 eV per atom below their measured enthalpies.", "The cohesive energy is relative to free atoms, and not to free molecules.", "An organic compound can lie far above the hull and still keep, since its bonds change only over high barriers.", "The groups are judged by their atoms' distances, and leave out bonds to metals.", "A label such as C1 counts that element's sites, in the structure's order.", "The formation energy is relative to graphite, H₂ molecules, O₂ molecules and N₂ molecules.", "Our list of phases has no other structure of this formula, so none was compared.", "In a crystal of molecules, the gap in r²SCAN+rVV10 was typically 35 to 45% narrower than by G₀W₀ in our tests."], "values": {"formation_energy_eV_per_atom": -0.274, "energy_above_hull_meV_per_atom": 123, "cohesive_energy_eV_per_atom": 4.77, "band_gap_eV": 4.48, "gap_is_direct": false, "least_direct_gap_eV": 4.51, "density_g_per_cm3": 1.31, "volume_Å3_per_atom": 9.04, "magnetic_order": "none", "covalent_groups_of_non_metals_per_formula_unit": {"C14H19N3O3": 1}, "dimensions_of_bonding": 0, "is_polar": true, "nearest_neighbours_Å": {"H–N": 1.02, "C–H": 1.08, "C–O": 1.24, "C–C": 1.39}, "neighbours": {"C1, C2, C3, C7 and C11": "1 H at 1.08 to 1.09 Å and 2 C at 1.39 to 1.40 Å (C–C–C 119 to 121°)", "C4, C5 and C14": "1 O at 1.24 Å, 1 N at 1.33 to 1.34 Å (O–C–N 123 to 124°) and 1 C at 1.50 to 1.52 Å", "C6": "3 C (2 at 1.40 and 1 at 1.50 Å)", "C8 and C12": "3 H at 1.09 Å and 1 C at 1.50 to 1.52 Å", "C9 and C10": "1 H at 1.09 Å, 1 N at 1.45 Å and 2 C at 1.52 to 1.55 Å", "C13": "2 H at 1.09 and 1.10 Å (108° apart) and 2 C at 1.50 and 1.55 Å (C–C–C 114°)", "H1, H2, H4, H5, H6, H8, H9, H10, H11, H12, H13, H14, H16, H17 and H19": "1 C at 1.08 to 1.10 Å", "H3, H7, H15 and H18": "1 N at 1.02 Å, facing 1 O at 1.83 to 1.91 Å (N–H···O 159 to 168°)", "O1, O2 and O3": "1 C at 1.24 Å", "N1 and N3": "1 H at 1.02 Å and 2 C at 1.33 to 1.45 Å (C–N–C 122 to 123°)", "N2": "2 H at 1.02 Å (121° apart) and 1 C at 1.33 Å"}, "lowest_mixture_of_other_formulas": [{"formula": "NH3·H2O", "space_group": "Pbca", "share_of_atoms": 0.538, "formation_energy_eV_per_atom": -0.675}, {"formula": "C", "share_of_atoms": 0.333}, {"formula": "CH4", "space_group": "I-43m", "share_of_atoms": 0.128, "formation_energy_eV_per_atom": -0.258, "structure_is_from": "the Materials Project"}], "energy_above_that_mixture_meV_per_atom": 123}, "structure": {"cell": {"a": 4.761, "b": 17.582, "c": 8.43, "beta": 91.9}, "sites": [["C", "2a", 0.0122, -0.0134, 0.4381], ["C", "2a", 0.0249, 0.0974, 0.2708], ["C", "2a", 0.1298, 0.0564, 0.4008], ["C", "2a", 0.1569, 0.3264, -0.0024], ["C", "2a", 0.1718, 0.6802, 0.3307], ["C", "2a", 0.2, 0.5701, 0.8233], ["C", "2a", 0.2107, 0.4585, 0.6554], ["C", "2a", 0.228, 0.3276, 0.2903], ["C", "2a", 0.2321, 0.5835, 0.1265], ["C", "2a", 0.295, 0.3689, 0.1372], ["C", "2a", 0.3175, 0.5, 0.784], ["C", "2a", 0.3129, 0.7321, 0.4499], ["C", "2a", 0.3116, 0.6155, 0.9628], ["C", "2a", 0.3662, 0.5057, 0.1502], ["H", "2a", 0.0012, 0.3266, 0.3056], ["H", "2a", 0.0046, 0.5799, 0.1349], ["H", "2a", 0.0197, 0.9558, 0.8703], ["H", "2a", 0.0942, 0.955, 0.54], ["H", "2a", 0.1178, 0.1518, 0.2415], ["H", "2a", 0.2373, 0.7176, 0.567], ["H", "2a", 0.2466, 0.2576, 0.8136], ["H", "2a", 0.2317, 0.6738, 0.9563], ["H", "2a", 0.2474, 0.7904, 0.4233], ["H", "2a", 0.305, 0.404, 0.6286], ["H", "2a", 0.3044, 0.0785, 0.4725], ["H", "2a", 0.3045, 0.2691, 0.2872], ["H", "2a", 0.3291, 0.3566, 0.3912], ["H", "2a", 0.4977, 0.4783, 0.8522], ["H", "2a", 0.4494, 0.1366, 0.7302], ["H", "2a", 0.4585, 0.1183, 0.0377], ["H", "2a", 0.459, 0.2278, 0.5496], ["H", "2a", 0.4579, 0.7972, 0.0835], ["H", "2a", 0.5215, 0.3716, 0.1231], ["O", "2a", 0.0878, 0.1815, 0.691], ["O", "2a", 0.1026, 0.8236, 1.0165], ["O", "2a", 0.3762, 0.0004, 0.8282], ["N", "2a", 0.1917, 0.4464, 0.138], ["N", "2a", 0.3303, 0.2916, 0.9008], ["N", "2a", 0.3384, 0.6336, 0.251]], "relaxed_in": "r²SCAN+rVV10", "before_relaxation": {"source": "a measured one from the Crystallography Open Database", "space_group": "P2_1", "cell": {"a": 4.809, "b": 17.846, "c": 8.825, "beta": 93.68}, "sites": [["C", "2a", 0.018, 0, 0.4279], ["C", "2a", 0.031, 0.1043, 0.2582], ["C", "2a", 0.13, 0.0655, 0.3891], ["C", "2a", 0.1466, 0.3286, 0.0231], ["C", "2a", 0.1657, 0.6805, 0.3144], ["C", "2a", 0.19, 0.5745, 0.8306], ["C", "2a", 0.194, 0.4693, 0.6602], ["C", "2a", 0.221, 0.3371, 0.3023], ["C", "2a", 0.2281, 0.5842, 0.1217], ["C", "2a", 0.2817, 0.3729, 0.1519], ["C", "2a", 0.296, 0.5059, 0.7897], ["C", "2a", 0.304, 0.7315, 0.4296], ["C", "2a", 0.3053, 0.6165, 0.9699], ["C", "2a", 0.3539, 0.508, 0.1492], ["H", "2a", 0.011, 0.3359, 0.3124], ["H", "2a", 0.0165, 0.5794, 0.1189], ["H", "2a", 0.0166, 0.9585, 0.8659], ["H", "2a", 0.0906, 0.9736, 0.5221], ["H", "2a", 0.1175, 0.1527, 0.2295], ["H", "2a", 0.2249, 0.7222, 0.5325], ["H", "2a", 0.2324, 0.2619, 0.8529], ["H", "2a", 0.233, 0.6701, 0.9627], ["H", "2a", 0.2684, 0.7858, 0.3978], ["H", "2a", 0.2764, 0.4204, 0.6313], ["H", "2a", 0.2872, 0.087, 0.4548], ["H", "2a", 0.2975, 0.2838, 0.3062], ["H", "2a", 0.3139, 0.3676, 0.3892], ["H", "2a", 0.4492, 0.4818, 0.8554], ["H", "2a", 0.4737, 0.1328, 0.7248], ["H", "2a", 0.4828, 0.1166, 0.0312], ["H", "2a", 0.4869, 0.2214, 0.5625], ["H", "2a", 0.4884, 0.7984, 0.0494], ["H", "2a", 0.4923, 0.3732, 0.1439], ["O", "2a", 0.0899, 0.1829, 0.714], ["O", "2a", 0.1097, 0.8236, 0.9932], ["O", "2a", 0.3898, 0.0014, 0.8316], ["N", "2a", 0.1825, 0.4495, 0.1438], ["N", "2a", 0.3112, 0.2932, 0.9345], ["N", "2a", 0.3294, 0.6338, 0.2438]]}}, "measured": ["Measured at 293 K: a = 4.809 Å, b = 17.846 Å, c = 8.825 Å and β = 93.68° (Puliti et al., Acta Crystallographica C, 1996; COD 2005160). The relaxed volume is 6.7% smaller. In the measured cell, the relaxed fractional coordinates put the farthest atom 0.36 Å from its measured place."], "notes_on_the_results": {"notes": ["DFT reaches this structure both by itself and after a learned potential has taken the relaxation's first steps. No distortion of lower symmetry was looked for, except any that an order of spins or orbitals brings, so the crystal may be unstable against one.", "Its volume ends 7% smaller than in the measured structure from which it began. The calculation leaves out thermal and zero-point expansion.", "The strongest bonds, judged by their lengths, form separate C₁₄H₁₉O₃N₃ groups, and the shortest contact between those is H–O at 1.83 Å. Between atoms other than H it is O–N at 2.82 Å.", "No moments survive from a start with parallel spins.", "The band gap is indirect, from the zone-boundary point k = (0.5, 0, −0.5) to the zone-boundary point k = (0, 0, 0.5). The least direct gap lies at the zone-boundary point k = (0.5, 0, −0.5). Here k is in the reciprocal axes of the conventional cell."]}, "run_times": {"relaxation_and_ground_state": ["The learned potential PET-MAD, first guess at the structure, which DFT may not use (78 atoms): 61 s on 4 vCPUs (AMD EPYC).", "r²SCAN+rVV10 single point, 2 runs (78 atoms, 12 k-points, spin-polarised): 40 to 50 s each on 16 vCPUs (Intel Xeon).", "r²SCAN+rVV10 relaxation, 4 runs (78 atoms): from 13 s (18 k-points, 2 steps) to 78 s (12 k-points, 14 steps) on 16 vCPUs, summing to 2.7 min.", "r²SCAN+rVV10 single point with band energies, 2 runs (78 atoms, 18 k-points): 59 s (bands at 42 k-points) and 59 s (bands at 28 k-points) on 16 vCPUs (Intel Xeon).", "Together these used 1.7 vCPU-hours."]}}